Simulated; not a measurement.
{"formula": "La6CuAg5", "space_group": "Cmmm", "property": "orbital make-up of the electronic states", "method": {"name": "r²SCAN, with Löwdin's projections of the states", "program": "our DFT code", "known_error": "In our tests on 61 crystals, our DFT code and VASP agreed within 0.05 eV on a centre and 1 point on a share nine times in ten, but another choice of orbitals often changes a share by 10 to 60% of itself, and typically moves a centre by 0.1 eV, or by 0.3 for an early metal's d and 0.7 for a metal's p."}, "notes": ["Our DFT code projects the states on free atoms' orbitals, made orthogonal by Löwdin's method, and our own script averages over energy, so counts and shares are approximate.", "A shell's centre is the mean energy of the middle 80% of its filled states, over all its element's atoms, and its marks are the means around their 10% and 90% points. Its count includes its share of the bonds, so a formally empty shell has one too.", "Energies are from the Fermi level, and states are counted down to −12 eV, or −17 for La 5d. A shell may have gaps between its marks, so its centre is a mean and needn't be a level. Weight in a distant band can pull a mark far out, and the centre too.", "Densities of states are of both spins, and are converged to about 5%, except beside narrow peaks and in dips. Those at the Fermi level are averaged over about 0.1 eV, so beside a steep edge they take in its tail.", "The rest of the states lies in shells that aren't named, such as most elements' outer s, or in no orbital, as between the atoms. Most metals' empty p shells aren't projected on, so their neighbours' counts and shares take in part of that weight.", "The d shell of La is wide enough to take in part of the neighbours' states, so its weight in the filled states and at the Fermi level can be too high.", "The f shell of La is empty in the free atom, so its count is mixed in from other states, and its weight in the filled states and at the Fermi level depends much on the projection."], "structure": {"cell": {"a": 5.351, "b": 16.078, "c": 7.582}, "sites": [["La", "4k", 0, 0, 0.2395], ["La", "8n", 0, 0.3383, 0.2466], ["Cu", "2b", 0.5, 0, 0], ["Ag", "2c", 0.5, 0, 0.5], ["Ag", "4i", 0, 0.1721, 0], ["Ag", "4j", 0, 0.1695, 0.5]], "relaxed_in": "r²SCAN", "starting_structure": "a calculated one from the Alexandria database"}, "values": {"filled_shells": {"La 5d": {"electrons_per_atom": 2.3, "centre_eV": -1.73, "lower_mark_eV": -4.7, "upper_mark_eV": -0.2}, "La 4f": {"electrons_per_atom": 0.2, "centre_eV": -1.45, "lower_mark_eV": -5.0, "upper_mark_eV": -0.1}, "Cu 3d": {"electrons_per_atom": 9.7, "centre_eV": -2.95, "lower_mark_eV": -3.2, "upper_mark_eV": -2.6}, "Ag 4d": {"electrons_per_atom": 9.7, "centre_eV": -5.09, "lower_mark_eV": -5.3, "upper_mark_eV": -4.8}}, "states_at_the_fermi_level_per_eV_per_atom": 0.79, "mean_states_per_eV_per_atom_in_ranges_from_the_fermi_level": {"−1.5 to 0 eV": 0.63, "−0.3 to 0 eV": 0.76, "0 to 0.3 eV": 1.14, "0 to 1.5 eV": 1.33}, "shares_at_the_fermi_level_percent": {"La 5d": 68, "La 4f": 8, "Ag 4d": 4, "Cu 3d": 1, "the rest": 20}, "states_at_the_fermi_level_per_eV_per_atom_of_its_element": {"La 5d": 1.07, "La 4f": 0.12, "Cu 3d": 0.11, "Ag 4d": 0.068}}, "ground_state": {"method": "r²SCAN", "program": "our DFT code", "energy_above_hull_meV_per_atom": 21, "magnetic_order": "none"}, "notes_on_the_results": {"notes": ["Within 1.5 eV of the Fermi level the density of states, per eV and atom and averaged over about 0.1 eV, is highest (2.73) at the upper end of that range. Within 1.5 eV of the Fermi level it is lowest (0.21) at the lower end of that range."]}, "run_times": {"this_property": ["Our DFT code, r²SCAN single point with density of states (12 atoms, 245 k-points, 1,521-point k-mesh for the density of states): 40 s on 16 vCPUs (AMD EPYC)."]}}